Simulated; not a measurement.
{"material": "Fm-3m Ni(111) on P6₃/mmc Ru(0001)", "family": "joints between two conductors", "design": {"substrate": "Ru", "film": "Ni", "fit": 1}, "method": "One abrupt interface between two stoichiometric slabs in vacuum, at 0 K, with the film strained to the substrate. Each crystal was relaxed beforehand in r²SCAN+rVV10 in VASP. The learned potential PET-MAD ranked its faces and endings, and with D3 chose the arrangement, and but for a ferromagnet set the film's thinning and inner displacements and each slab's far face, which DFT holds as they are. r²SCAN+rVV10 in our DFT code (PAW, 480 eV, dipole correction) relaxed up to 6 Å on each side of the interface, and the same atoms of each slab alone, for up to three pairs of endings. The values are those of the pair with the highest work of separation less what its two cuts cost in the potential.", "check_against_measurements": {"summary": "The works were compared with published values for 30 pairs. The 6 pairs of solid elements, whose values rest on estimated surface energies, were 0.27 J/m² off (root mean square), but the 24 of a metal on a carbide, nitride or boride, mostly measured as liquid drops and then raised by 28% (the median by which the solid metals' calculated surface energies exceed their liquids' measured surface tensions), were 1.3 J/m² too high on average, and their differences hardly beat predicting none (1.15 against 1.26 J/m²). The work functions of 41 faces, nearly all of elements, were 0.31 eV off, and 0.11 eV too low on average. Works between other compounds, and the distance, are unchecked. About a fifth of the library was added after this comparison: most of its magnets, ordered alloys and semimetals, every crystal of over 24 atoms, and those with Pr, Nd or a noble gas.", "properties": {"work of separation": {"bar": "missed, with an error in a change of 1.18 J/m², against a bar of 0.45 and 1.44 for predicting no change", "least_change_taken_as_resolved": "1.45 J/m²"}, "contact potential": {"bar": "missed, with an error in a change of 0.41 eV, against a bar of 0.30 and 0.82 for predicting no change", "least_change_taken_as_resolved": "0.45 eV"}}}, "warnings": ["Nothing tests whether the two crystals would react, or whether this interface could be grown. Other faces, endings or oxygen contents can give very different values."], "substrate": {"formula": "Ru", "space_group": "P6_3/mmc", "lattice_lengths_A": [2.699, 2.699, 4.267], "face": "(0001)", "cells_in_the_ending": 1, "outer_planes_before_relaxing": "Ru, Ru at 2.1 Å", "bare_work_function_eV": 5.14}, "film": {"formula": "Ni", "space_group": "Fm-3m", "lattice_lengths_A": [3.469, 3.469, 3.469], "face": "(111)", "cells_in_the_ending": 1, "outer_planes_before_relaxing": "Ni, Ni at 2.0 Å", "bare_work_function_eV": 5.19}, "fit": "4 cells of Ni(111) on 3 of Ru(0001), with [1-10] along [1-100], in 18.9 Å² and 42 atoms; the film is strained by −4.7% and −4.7% in the plane and +5.2% along its normal", "values": {"work_of_separation_J_per_m2": 4.78, "shortest_distance_across_A": 2.38, "contact_potential_eV": 0.05}, "standard_errors": {}, "definitions": {"work_of_separation_J_per_m2": "The energy to part the interface into two relaxed slabs, with the film still strained.", "shortest_distance_across_A": "The shortest distance between an atom of the substrate and one of the film.", "contact_potential_eV": "The film's work function less the substrate's, on the bare faces that join."}, "search": ["the learned potential PET-MAD, with D3's dispersion, relaxed 32 placings, and has a work of separation of 5.03 J/m² for this one", "Ru ends, before relaxing and in one cell of its face, in Ru, Ru at 2.1 Å", "in the search, ferromagnetic Ni kept its bulk's structure throughout"], "other_endings": [], "bonding": "shortest distance across 2.38 Å (Ni–Ru, the film's atom first); contacts within 1.17 times their covalent radii and 0.7 Å of both atoms' shortest: Ni–Ru 37.0 per nm² at 2.38–2.58 Å", "structure": {"cell_A": [[0.0, 4.675, 0.0], [-4.049, -2.338, 0.0], [0.0, 0.0, 38.4]], "symbols": "Ru Ru Ru Ru Ru Ru Ru Ru Ru Ru Ru Ru Ru Ru Ru Ru Ru Ru Ni Ni Ni Ni Ni Ni Ni Ni Ni Ni Ni Ni Ni Ni Ni Ni Ni Ni Ni Ni Ni Ni Ni Ni", "substrate_atoms": 18, "positions_from_the_learned_potential_A": [[-2.7, 1.56, 7.55], [-1.35, 0.78, 9.6], [-2.7, 1.56, 11.76], [-1.35, 0.78, 13.88], [-2.71, 1.56, 16.01], [-1.35, 0.77, 18.02], [-4.05, -0.78, 7.55], [-2.7, -1.56, 9.6], [-0.0, 1.56, 11.76], [-2.7, -1.56, 13.87], [-4.04, -0.77, 16.01], [-2.7, -1.56, 18.13], [-1.35, 3.89, 7.55], [-4.05, 0.78, 9.6], [-1.35, 3.89, 11.76], [-4.05, 0.78, 13.87], [-1.35, 3.88, 16.01], [-4.05, 0.78, 18.13], [-2.01, 1.97, 30.85], [-2.69, -1.54, 28.74], [-3.36, 1.97, 26.64], [-2.01, 1.97, 24.53], [-2.69, -1.54, 22.42], [-3.36, 1.97, 20.32], [-2.01, -0.37, 30.85], [-2.69, 0.8, 28.74], [-3.36, -0.37, 26.64], [-2.01, -0.37, 24.53], [-2.69, 0.8, 22.42], [-3.36, -0.37, 20.32], [-4.03, 0.8, 30.85], [-0.66, -0.37, 28.74], [-1.34, 3.14, 26.64], [-4.03, 0.8, 24.53], [-0.66, -0.37, 22.42], [-1.34, 3.14, 20.32], [-4.03, -1.54, 30.85], [-0.66, 1.97, 28.74], [-1.34, 0.8, 26.64], [-4.03, -1.54, 24.53], [-0.66, 1.97, 22.42], [-1.34, 0.8, 20.32]], "relaxed_positions_A": [[-2.7, 1.56, 7.55], [-1.35, 0.78, 9.6], [-2.7, 1.56, 11.76], [-1.35, 0.78, 13.91], [-2.7, 1.56, 16.03], [-1.35, 0.78, 18.08], [-4.05, -0.78, 7.55], [-2.7, -1.56, 9.6], [-0.0, 1.56, 11.76], [-2.7, -1.56, 13.91], [-4.05, -0.78, 16.03], [-2.7, -1.56, 18.11], [-1.35, 3.89, 7.55], [-4.05, 0.78, 9.6], [-1.35, 3.89, 11.76], [-4.05, 0.78, 13.91], [-1.35, 3.9, 16.03], [-4.05, 0.78, 18.12], [-2.01, 1.97, 30.75], [-2.68, -1.54, 28.65], [-3.36, 1.97, 26.54], [-2.01, 1.96, 24.48], [-2.69, -1.55, 22.39], [-3.36, 1.95, 20.31], [-2.01, -0.37, 30.75], [-2.68, 0.8, 28.65], [-3.36, -0.37, 26.54], [-2.01, -0.38, 24.48], [-2.7, 0.79, 22.43], [-3.36, -0.38, 20.31], [-4.03, 0.8, 30.75], [-0.66, -0.37, 28.65], [-1.33, 3.14, 26.54], [-4.04, 0.79, 24.49], [-0.66, -0.39, 22.44], [-1.34, 3.13, 20.31], [-4.03, -1.54, 30.75], [-0.66, 1.97, 28.65], [-1.33, 0.8, 26.54], [-4.04, -1.54, 24.48], [-0.66, 1.97, 22.44], [-1.34, 0.79, 20.46]], "largest_force_eV_per_A": 0.037}, "run_times": ["structure search with the learned potential PET-MAD and D3 (42 atoms): 75 s on 16 vCPUs (AMD EPYC).", "r²SCAN+rVV10 relaxation of a slab in our DFT code, 3 runs (18 to 42 atoms): 36 to 252 s each on 16 vCPUs (AMD EPYC).", "r²SCAN+rVV10 single point of a slab in our DFT code, 3 runs (18 to 42 atoms): 15 to 258 s each on 16 vCPUs (AMD EPYC, Intel Xeon)."]}